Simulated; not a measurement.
{"material": "Ni₂Ga₃ on InGaAs₂(001)", "family": "metallic compounds on III–V and II–VI semiconductors", "design": {"semiconductor": "InGaAs2", "face": "(001)", "contact": "Ni2Ga3"}, "name": "Ni₂Ga₃ on InGaAs₂(001)", "semiconductor": "InGaAs2", "semiconductor_face": "(001)", "contact": "Ni2Ga3", "contact_structure": "relaxed from COD 7221118", "contact_space_group": "P-3m1", "spin": "none, so any magnetic order is left out", "terminating_element": null, "segregated_element": null, "method": "Periodic cells of alternating semiconductor and contact, each with two interfaces and its own orientation of the contact, which takes the strain. The learned potential PET-MAD chose each cell's endings and arrangement. Our DFT code then relaxed all but the semiconductor's middle in r²SCAN (PAW, 480 eV). A barrier joins r²SCAN's Fermi level to the bulk's HSE06 band edges through the electrostatic potential in that middle, with spin–orbit coupling in the valence edge. It and the interface energy are means of the cell's two interfaces. The interface energy is against the bulk semiconductor and the strained contact, whose strain energy is the learned potential's, at the chemical potentials given, which are in the middle of any range that is left free, and against the pure element for any added atoms. That with no reservoir has each cell at the potentials that favour it least, of those that the two crystals allow with the difference between the two mixed elements held as given. A relaxation has settled once its forces are under 0.12 eV/Å and the next step promises under 0.03 eV, or once they are under 0.35 eV/Å and two steps have gained under 0.03 eV.", "check_against_measurements": {"summary": "This method failed its comparison with measurements on such contacts. Against 47 published barriers of cleanly laid contacts on III–V crystals, nearly all pure metals and two on an antimony-covered face, it was 0.30 eV off (root mean square), and 0.19 eV too low on average. The difference between two contacts on one crystal was 0.22 eV off, which is worse than the 0.17 eV of predicting none, though the difference between two semiconductors under one metal did beat that. These compounds, the ordered alloys and interface energies are unchecked. So these values are this method's, and aren't known to be a real contact's.", "properties": {}}, "notes": ["arsenic's chemical potential is against its layers as r²SCAN relaxed them, which lie much further apart than in grey arsenic", "every interface is clean and at 0 K; the search lets the outer 3 to 4 Å of each crystal mix, which for a reactive metal can take up most or all of the contact, as that may be only 11 Å thick", "the search is short and can miss the lowest arrangement, and the barriers have no image lowering or band bending", "the k-mesh is shifted to leave out the zone's centre, so states at a band's very edge aren't sampled; a negative barrier means that the Fermi level lies in the band, and its size is rough", "VASP supplied the band edges' small steps from the k-mesh to the true extrema, and the spin–orbit shift", "the two mixed elements' chemical potentials differ as the energies of formation of InAs and GaAs do, or as nearly as the contact allows", "InGaAs₂ is an ordered crystal, which stands for the alloy with equal parts"], "caution": "Some of these results are doubtful; see the notes after them.", "electron_barrier_eV": -0.05, "hole_barrier_eV": 0.57, "hse06_band_gap_eV": 0.52, "interface_energy_J_per_m2": 1.29, "interface_energy_with_no_reservoir_J_per_m2": 1.38, "values_are": "means over the cells", "cells_without_a_result": 0, "barrier_standard_error_eV": 0.1, "barrier_standard_error_is": "from the 0.14 eV by which such a contact's cells usually scatter", "chemical_potentials_against_the_elements_eV": {"In": -0.29, "Ga": -0.42, "As": -0.44, "Ni": -0.44}, "cells": [{"contact_face": "(01-11)", "contact_strains_percent": [-1.6, -2.6], "area_angstrom2": 69.0, "formula": "As28Ga60In17Ni30", "electron_barrier_eV": -0.02, "hole_barrier_eV": 0.54, "interface_energy_J_per_m2": 1.21, "rough_electron_barriers_at_the_semiconductors_upper_and_lower_faces_from_the_field_in_its_middle_eV": [0.04, -0.09], "k_mesh": [4, 4, 1], "largest_force_eV_per_angstrom": 0.051, "relaxation_settled": true, "thickest_mixed_layer_angstrom": 0.0, "contact_atoms": 74, "contact_atoms_over_3.6_angstrom_from_the_semiconductors": 49, "structure_from_the_learned_potential": {"lattice_angstrom": [[8.308, 0.0, 0.0], [0.0, 8.308, 0.0], [-2.371, 3.954, 36.842]], "species": ["Ni", "Ni", "Ni", "Ga", "Ga", "Ga", "Ga", "Ga", "Ga", "Ni", "Ni", "Ni", "Ga", "Ga", "Ga", "Ni", "Ni", "Ga", "Ga", "Ni", "Ga", "Ga", "In", "In", "In", "In", "In", "As", "As", "As", "As", "Ga", "Ga", "Ga", "Ga", "As", "As", "As", "As", "In", "In", "In", "In", "As", "As", "As", "As", "Ga", "Ga", "Ga", "Ga", "As", "As", "As", "As", "In", "In", "In", "In", "As", "As", "As", "As", "Ga", "Ga", "Ga", "Ga", "As", "As", "As", "As", "In", "In", "In", "In", "As", "As", "As", "As", "Ga", "Ga", "Ga", "Ga", "Ga", "Ni", "Ni", "Ni", "Ga", "Ga", "Ga", "Ni", "Ni", "Ni", "Ga", "Ga", "Ga", "Ga", "Ga", "Ga", "Ni", "Ni", "Ni", "Ga", "Ga", "Ga", "Ni", "Ni", "Ni", "Ga", "Ga", "Ga", "Ga", "Ga", "Ga", "Ni", "Ni", "Ni", "Ga", "Ga", "Ga", "Ni", "Ni", "Ni", "Ga", "Ga", "Ga", "Ga", "Ga", "Ga", "Ni", "Ni", "Ni", "Ga", "Ga", "Ga"], "cartesian_positions_angstrom": [[3.549, 4.185, -15.508], [0.77, 6.944, -15.51], [6.31, 1.413, -15.531], [3.207, 6.608, -15.179], [0.452, 1.084, -15.172], [5.98, 3.858, -15.134], [4.894, 0.032, -14.158], [2.114, 2.816, -14.13], [7.735, 5.502, -14.093], [4.579, 2.465, -13.78], [7.38, 8.01, -13.792], [1.849, 5.248, -13.696], [1.295, 7.471, -13.113], [6.824, 1.971, -13.18], [4.077, 4.638, -13.054], [3.527, 6.946, -12.654], [0.775, 1.398, -12.567], [5.925, 6.516, -12.604], [3.111, 1.058, -12.497], [6.359, 4.152, -12.393], [0.449, 3.813, -12.33], [7.496, 0.029, -11.337], [2.222, 5.548, -10.68], [4.706, 8.161, -10.617], [6.147, 2.534, -10.289], [1.847, 2.463, -10.281], [6.458, 5.521, -10.098], [0.272, 6.229, -8.789], [4.162, 6.135, -8.751], [4.01, 2.123, -8.694], [8.186, 2.118, -8.598], [-0.013, -0.018, -7.352], [8.375, 4.201, -7.289], [4.117, -0.03, -7.306], [4.174, 4.13, -7.208], [6.217, 8.291, -5.967], [6.283, 4.17, -5.925], [2.047, -0.006, -5.945], [2.098, 4.159, -5.894], [6.231, 6.231, -4.323], [6.231, 2.077, -4.323], [2.077, 6.231, -4.323], [2.077, 2.077, -4.323], [0.0, 6.231, -2.726], [8.308, 2.077, -2.726], [4.154, 6.231, -2.726], [4.154, 2.077, -2.726], [0.0, 0.0, -1.363], [8.308, 4.154, -1.363], [4.154, 0.0, -1.363], [4.154, 4.154, -1.363], [6.231, 8.308, 0.0], [6.231, 4.154, 0.0], [2.077, 0.0, 0.0], [2.077, 4.154, 0.0], [6.231, 6.231, 1.597], [6.231, 2.077, 1.597], [2.077, 6.231, 1.597], [2.077, 2.077, 1.597], [0.0, 6.231, 3.195], [8.308, 2.077, 3.195], [4.154, 6.231, 3.195], [4.154, 2.077, 3.195], [0.0, 0.0, 4.557], [8.308, 4.154, 4.557], [4.154, 0.0, 4.557], [4.154, 4.154, 4.557], [6.228, 8.324, 5.897], [6.229, 4.1, 5.909], [2.067, 0.04, 5.959], [2.094, 4.12, 5.961], [6.179, 6.216, 7.408], [1.955, 6.236, 7.504], [6.24, 2.045, 7.558], [2.173, 2.078, 7.658], [4.131, 6.414, 9.015], [8.162, 6.081, 9.122], [-0.005, 2.124, 9.198], [4.292, 2.024, 9.402], [3.629, 4.359, 10.156], [0.393, 8.216, 10.204], [8.06, 3.738, 11.162], [5.191, 6.718, 11.263], [2.429, 1.164, 11.381], [7.636, 6.237, 11.454], [4.769, 0.821, 11.534], [2.109, 3.517, 11.794], [1.557, 5.74, 12.08], [6.976, 0.218, 12.145], [4.358, 2.953, 12.301], [0.99, 7.977, 12.586], [3.823, 5.224, 12.669], [6.608, 2.483, 12.767], [6.28, 4.891, 12.923], [3.502, 7.681, 13.01], [0.702, 2.185, 13.128], [7.945, 6.604, 14.057], [5.205, 1.084, 14.139], [2.457, 3.89, 14.227], [2.105, 6.322, 14.432], [7.651, 0.737, 14.466], [4.918, 3.568, 14.539], [1.605, 0.258, 14.974], [4.391, 5.832, 14.975], [7.156, 3.018, 15.051], [1.096, 2.499, 15.616], [3.855, 8.058, 15.574], [6.632, 5.283, 15.567], [0.753, 4.987, 15.919], [3.554, 2.196, 15.949], [6.323, 7.72, 15.926], [2.464, 6.66, 16.976], [5.246, 3.904, 17.016], [8.008, 1.108, 17.0], [2.157, 0.796, 17.329], [4.919, 6.35, 17.32], [7.7, 3.577, 17.346], [1.641, 3.055, 17.909], [4.407, 0.286, 17.907], [7.171, 5.83, 17.896], [1.122, 5.32, 18.448], [3.902, 2.541, 18.466], [6.663, 8.084, 18.466], [0.816, 7.774, 18.798], [3.576, 5.01, 18.786], [6.353, 2.227, 18.804], [2.513, 1.159, 19.876], [5.275, 6.7, 19.867], [8.049, 3.93, 19.873], [2.195, 3.618, 20.203], [4.968, 0.832, 20.237], [7.73, 6.389, 20.207], [1.683, 5.888, 20.75], [4.46, 3.11, 20.752], [7.241, 0.347, 20.775]]}, "structure_relaxed_in_r2scan": {"lattice_angstrom": [[8.308, 0.0, 0.0], [0.0, 8.308, 0.0], [-2.363, 3.935, 36.86]], "species": ["Ni", "Ni", "Ni", "Ga", "Ga", "Ga", "Ga", "Ga", "Ga", "Ni", "Ni", "Ni", "Ga", "Ga", "Ga", "Ni", "Ni", "Ga", "Ga", "Ni", "Ga", "Ga", "In", "In", "In", "In", "In", "As", "As", "As", "As", "Ga", "Ga", "Ga", "Ga", "As", "As", "As", "As", "In", "In", "In", "In", "As", "As", "As", "As", "Ga", "Ga", "Ga", "Ga", "As", "As", "As", "As", "In", "In", "In", "In", "As", "As", "As", "As", "Ga", "Ga", "Ga", "Ga", "As", "As", "As", "As", "In", "In", "In", "In", "As", "As", "As", "As", "Ga", "Ga", "Ga", "Ga", "Ga", "Ni", "Ni", "Ni", "Ga", "Ga", "Ga", "Ni", "Ni", "Ni", "Ga", "Ga", "Ga", "Ga", "Ga", "Ga", "Ni", "Ni", "Ni", "Ga", "Ga", "Ga", "Ni", "Ni", "Ni", "Ga", "Ga", "Ga", "Ga", "Ga", "Ga", "Ni", "Ni", "Ni", "Ga", "Ga", "Ga", "Ni", "Ni", "Ni", "Ga", "Ga", "Ga", "Ga", "Ga", "Ga", "Ni", "Ni", "Ni", "Ga", "Ga", "Ga"], "cartesian_positions_angstrom": [[3.538, 4.195, -15.514], [0.748, 6.954, -15.524], [6.293, 1.421, -15.558], [3.209, 6.624, -15.177], [0.453, 1.104, -15.167], [5.979, 3.863, -15.143], [4.892, 0.04, -14.151], [2.12, 2.819, -14.123], [7.716, 5.517, -14.095], [4.569, 2.468, -13.806], [7.361, 8.02, -13.82], [1.818, 5.239, -13.752], [1.288, 7.466, -13.129], [6.811, 1.983, -13.188], [4.07, 4.639, -13.071], [3.518, 6.919, -12.676], [0.765, 1.402, -12.59], [5.915, 6.504, -12.621], [3.099, 1.036, -12.517], [6.357, 4.156, -12.402], [0.429, 3.806, -12.369], [7.466, 0.028, -11.378], [2.239, 5.518, -10.7], [4.71, 8.145, -10.669], [6.15, 2.511, -10.321], [1.845, 2.439, -10.309], [6.472, 5.532, -10.127], [0.292, 6.213, -8.773], [4.16, 6.114, -8.731], [4.012, 2.142, -8.683], [8.189, 2.13, -8.588], [-0.018, -0.021, -7.364], [8.39, 4.196, -7.28], [4.113, -0.022, -7.316], [4.188, 4.131, -7.197], [6.217, 8.292, -5.963], [6.293, 4.169, -5.91], [2.042, -0.004, -5.943], [2.108, 4.159, -5.875], [6.231, 6.231, -4.323], [6.231, 2.077, -4.323], [2.077, 6.231, -4.323], [2.077, 2.077, -4.323], [0.0, 6.231, -2.726], [8.308, 2.077, -2.726], [4.154, 6.231, -2.726], [4.154, 2.077, -2.726], [0.0, 0.0, -1.363], [8.308, 4.154, -1.363], [4.154, 0.0, -1.363], [4.154, 4.154, -1.363], [6.231, 8.308, 0.0], [6.231, 4.154, 0.0], [2.077, 0.0, 0.0], [2.077, 4.154, 0.0], [6.231, 6.231, 1.597], [6.231, 2.077, 1.597], [2.077, 6.231, 1.597], [2.077, 2.077, 1.597], [0.0, 6.231, 3.195], [8.308, 2.077, 3.195], [4.154, 6.231, 3.195], [4.154, 2.077, 3.195], [0.0, 0.0, 4.557], [8.308, 4.154, 4.557], [4.154, 0.0, 4.557], [4.154, 4.154, 4.557], [6.228, 8.318, 5.893], [6.226, 4.087, 5.904], [2.065, 0.032, 5.946], [2.091, 4.123, 5.954], [6.19, 6.201, 7.41], [1.98, 6.236, 7.516], [6.208, 2.031, 7.57], [2.138, 2.07, 7.64], [4.156, 6.387, 9.014], [8.183, 6.096, 9.096], [-0.027, 2.149, 9.2], [4.229, 2.023, 9.375], [3.647, 4.346, 10.17], [0.394, 8.22, 10.19], [8.065, 3.766, 11.207], [5.208, 6.747, 11.273], [2.47, 1.19, 11.421], [7.62, 6.27, 11.448], [4.808, 0.83, 11.548], [2.127, 3.53, 11.827], [1.552, 5.738, 12.063], [7.002, 0.256, 12.14], [4.365, 2.959, 12.327], [1.024, 7.986, 12.573], [3.832, 5.248, 12.675], [6.615, 2.509, 12.794], [6.272, 4.904, 12.915], [3.514, 7.681, 13.007], [0.706, 2.192, 13.127], [7.952, 6.611, 14.038], [5.203, 1.086, 14.131], [2.469, 3.896, 14.239], [2.112, 6.326, 14.406], [7.666, 0.746, 14.454], [4.93, 3.582, 14.559], [1.61, 0.254, 14.969], [4.397, 5.838, 14.971], [7.167, 3.024, 15.046], [1.106, 2.504, 15.622], [3.861, 8.062, 15.588], [6.645, 5.291, 15.569], [0.764, 4.995, 15.917], [3.561, 2.196, 15.95], [6.33, 7.726, 15.911], [2.463, 6.658, 16.964], [5.247, 3.9, 17.013], [8.004, 1.106, 16.986], [2.152, 0.788, 17.323], [4.917, 6.343, 17.309], [7.69, 3.575, 17.331], [1.64, 3.053, 17.911], [4.407, 0.282, 17.911], [7.176, 5.833, 17.897], [1.128, 5.322, 18.448], [3.906, 2.536, 18.472], [6.662, 8.09, 18.462], [0.82, 7.783, 18.814], [3.586, 5.01, 18.8], [6.364, 2.231, 18.825], [2.515, 1.162, 19.899], [5.285, 6.698, 19.883], [8.056, 3.931, 19.892], [2.187, 3.616, 20.203], [4.963, 0.825, 20.235], [7.733, 6.381, 20.204], [1.686, 5.887, 20.752], [4.456, 3.102, 20.752], [7.24, 0.342, 20.771]]}}, {"contact_face": "(10-11)", "contact_strains_percent": [-1.6, -2.6], "area_angstrom2": 69.0, "formula": "As28Ga58In14Ni30", "electron_barrier_eV": -0.08, "hole_barrier_eV": 0.6, "interface_energy_J_per_m2": 1.38, "rough_electron_barriers_at_the_semiconductors_upper_and_lower_faces_from_the_field_in_its_middle_eV": [-0.02, -0.14], "depth_of_the_deepest_atom_whose_bonding_differs_from_the_bulks_angstrom": 4.4, "k_mesh": [4, 4, 1], "largest_force_eV_per_angstrom": 0.081, "relaxation_settled": true, "thickest_mixed_layer_angstrom": 0.7, "contact_atoms": 74, "contact_atoms_over_3.6_angstrom_from_the_semiconductors": 51, "structure_from_the_learned_potential": {"lattice_angstrom": [[8.308, 0.0, 0.0], [0.0, 8.308, 0.0], [-2.88, -4.175, 35.235]], "species": ["Ga", "Ga", "Ga", "Ga", "Ga", "Ga", "Ga", "Ga", "Ga", "Ni", "Ni", "Ni", "Ni", "Ni", "Ni", "Ga", "Ga", "Ga", "Ga", "Ga", "Ga", "Ga", "Ga", "In", "Ni", "As", "As", "As", "As", "In", "Ga", "Ga", "Ga", "Ga", "As", "As", "As", "As", "In", "In", "In", "In", "As", "As", "As", "As", "Ga", "Ga", "Ga", "Ga", "As", "As", "As", "As", "In", "In", "In", "In", "As", "As", "As", "As", "Ga", "Ga", "Ga", "Ga", "As", "As", "As", "As", "In", "In", "In", "In", "As", "As", "As", "As", "Ga", "Ga", "Ni", "Ni", "Ni", "Ni", "Ni", "Ga", "Ga", "Ga", "Ga", "Ga", "Ga", "Ga", "Ga", "Ga", "Ni", "Ni", "Ni", "Ni", "Ni", "Ni", "Ga", "Ga", "Ga", "Ga", "Ga", "Ga", "Ga", "Ga", "Ga", "Ni", "Ni", "Ni", "Ni", "Ni", "Ni", "Ga", "Ga", "Ga", "Ga", "Ga", "Ga", "Ga", "Ga", "Ga", "Ni", "Ni", "Ni", "Ni", "Ni", "Ni"], "cartesian_positions_angstrom": [[3.525, 5.668, -14.34], [0.765, 8.457, -14.319], [6.296, 2.923, -14.313], [6.26, 8.397, -14.26], [0.711, 5.621, -14.235], [3.464, 2.876, -14.232], [6.161, 5.557, -14.17], [0.625, 2.791, -14.166], [3.416, 8.322, -14.148], [7.75, 7.087, -12.803], [4.946, 1.553, -12.839], [2.049, 6.952, -12.734], [2.162, 4.385, -12.698], [4.844, 4.148, -12.684], [7.542, 1.483, -12.716], [6.43, 5.464, -11.51], [0.696, 2.937, -11.473], [6.174, 8.31, -11.486], [3.669, 5.792, -11.452], [3.425, 8.482, -11.43], [3.387, 2.768, -11.428], [0.649, 5.644, -11.189], [0.798, 8.517, -11.382], [6.228, 2.776, -10.622], [2.042, 1.613, -9.946], [5.115, 7.012, -9.724], [0.376, 6.257, -8.751], [8.375, 2.225, -8.817], [4.042, 2.312, -8.819], [2.936, 6.214, -8.15], [0.074, 0.127, -7.427], [8.297, 4.196, -7.355], [4.334, 0.302, -7.428], [4.086, 4.086, -7.164], [6.321, 8.323, -5.999], [6.221, 4.172, -5.957], [2.157, 0.018, -6.014], [1.98, 4.119, -5.852], [6.231, 6.231, -4.323], [6.231, 2.077, -4.323], [2.077, 6.231, -4.323], [2.077, 2.077, -4.323], [0.0, 6.231, -2.726], [8.308, 2.077, -2.726], [4.154, 6.231, -2.726], [4.154, 2.077, -2.726], [0.0, 0.0, -1.363], [8.308, 4.154, -1.363], [4.154, 0.0, -1.363], [4.154, 4.154, -1.363], [6.231, 8.308, 0.0], [6.231, 4.154, 0.0], [2.077, 0.0, 0.0], [2.077, 4.154, 0.0], [6.231, 6.231, 1.597], [6.231, 2.077, 1.597], [2.077, 6.231, 1.597], [2.077, 2.077, 1.597], [0.0, 6.231, 3.195], [8.308, 2.077, 3.195], [4.154, 6.231, 3.195], [4.154, 2.077, 3.195], [0.0, 0.0, 4.557], [8.308, 4.154, 4.557], [4.154, 0.0, 4.557], [4.154, 4.154, 4.557], [6.241, 8.338, 5.892], [6.24, 4.16, 5.95], [2.071, -0.007, 5.87], [2.065, 4.124, 6.023], [6.104, 6.272, 7.481], [6.424, 2.082, 7.54], [2.064, 6.301, 7.537], [2.111, 1.957, 7.596], [8.179, 6.604, 9.065], [4.326, 1.675, 9.072], [4.102, 6.531, 9.209], [0.091, 1.611, 9.39], [0.315, 4.116, 9.768], [3.565, 4.233, 9.794], [4.526, 8.292, 10.783], [1.907, 2.821, 10.828], [7.564, 8.16, 10.842], [7.437, 5.646, 11.005], [4.484, 2.582, 11.146], [6.037, 4.158, 12.15], [6.103, 1.295, 12.185], [0.574, 1.452, 12.303], [3.368, 6.976, 12.389], [5.945, 6.883, 12.362], [0.509, 6.856, 12.41], [3.139, 4.059, 12.458], [0.415, 4.127, 12.465], [3.148, 1.243, 12.471], [7.481, 0.058, 13.704], [4.75, 2.767, 13.705], [1.954, 5.59, 13.748], [7.353, 2.66, 13.841], [4.576, 5.449, 13.859], [1.807, 8.199, 13.902], [3.357, 1.427, 15.156], [6.102, 6.976, 15.104], [0.583, 4.204, 15.156], [0.511, 1.384, 15.245], [3.284, 6.903, 15.29], [6.074, 4.152, 15.187], [5.986, 1.306, 15.306], [0.426, 6.858, 15.346], [3.249, 4.058, 15.337], [7.516, 2.845, 16.614], [1.976, 0.076, 16.629], [4.768, 5.597, 16.614], [4.637, 8.252, 16.755], [7.388, 5.479, 16.742], [1.861, 2.716, 16.752], [6.154, 1.477, 18.023], [0.62, 7.01, 18.038], [3.389, 4.248, 18.038], [3.327, 1.409, 18.122], [6.096, 6.947, 18.114], [0.548, 4.18, 18.122], [0.48, 1.346, 18.198], [3.263, 6.888, 18.221], [6.028, 4.112, 18.208], [2.02, 2.873, 19.49], [4.801, 0.11, 19.492], [7.558, 5.654, 19.501], [7.432, 8.291, 19.633], [1.886, 5.519, 19.628], [4.669, 2.748, 19.636]]}, "structure_relaxed_in_r2scan": {"lattice_angstrom": [[8.308, 0.0, 0.0], [0.0, 8.308, 0.0], [-2.884, -4.199, 35.259]], "species": ["Ga", "Ga", "Ga", "Ga", "Ga", "Ga", "Ga", "Ga", "Ga", "Ni", "Ni", "Ni", "Ni", "Ni", "Ni", "Ga", "Ga", "Ga", "Ga", "Ga", "Ga", "Ga", "Ga", "In", "Ni", "As", "As", "As", "As", "In", "Ga", "Ga", "Ga", "Ga", "As", "As", "As", "As", "In", "In", "In", "In", "As", "As", "As", "As", "Ga", "Ga", "Ga", "Ga", "As", "As", "As", "As", "In", "In", "In", "In", "As", "As", "As", "As", "Ga", "Ga", "Ga", "Ga", "As", "As", "As", "As", "In", "In", "In", "In", "As", "As", "As", "As", "Ga", "Ga", "Ni", "Ni", "Ni", "Ni", "Ni", "Ga", "Ga", "Ga", "Ga", "Ga", "Ga", "Ga", "Ga", "Ga", "Ni", "Ni", "Ni", "Ni", "Ni", "Ni", "Ga", "Ga", "Ga", "Ga", "Ga", "Ga", "Ga", "Ga", "Ga", "Ni", "Ni", "Ni", "Ni", "Ni", "Ni", "Ga", "Ga", "Ga", "Ga", "Ga", "Ga", "Ga", "Ga", "Ga", "Ni", "Ni", "Ni", "Ni", "Ni", "Ni"], "cartesian_positions_angstrom": [[3.516, 5.682, -14.348], [0.754, 8.452, -14.327], [6.3, 2.924, -14.3], [6.249, 8.404, -14.261], [0.691, 5.632, -14.241], [3.466, 2.877, -14.253], [6.155, 5.556, -14.2], [0.62, 2.79, -14.178], [3.402, 8.324, -14.17], [7.719, 7.082, -12.8], [4.921, 1.554, -12.872], [2.029, 6.944, -12.743], [2.15, 4.369, -12.75], [4.816, 4.164, -12.73], [7.549, 1.463, -12.729], [6.417, 5.431, -11.536], [0.677, 2.946, -11.47], [6.13, 8.31, -11.51], [3.652, 5.784, -11.456], [3.415, 8.495, -11.457], [3.383, 2.786, -11.437], [0.629, 5.628, -11.203], [0.809, 8.545, -11.408], [6.246, 2.769, -10.644], [2.066, 1.628, -9.919], [5.138, 6.971, -9.716], [0.371, 6.244, -8.736], [8.388, 2.191, -8.784], [4.073, 2.329, -8.813], [2.957, 6.179, -8.268], [0.077, 0.108, -7.4], [8.341, 4.167, -7.33], [4.283, 0.29, -7.451], [4.119, 4.126, -7.179], [6.291, 8.321, -5.999], [6.246, 4.174, -5.941], [2.157, 0.026, -5.975], [2.02, 4.118, -5.834], [6.231, 6.231, -4.323], [6.231, 2.077, -4.323], [2.077, 6.231, -4.323], [2.077, 2.077, -4.323], [0.0, 6.231, -2.726], [8.308, 2.077, -2.726], [4.154, 6.231, -2.726], [4.154, 2.077, -2.726], [0.0, 0.0, -1.363], [8.308, 4.154, -1.363], [4.154, 0.0, -1.363], [4.154, 4.154, -1.363], [6.231, 8.308, 0.0], [6.231, 4.154, 0.0], [2.077, 0.0, 0.0], [2.077, 4.154, 0.0], [6.231, 6.231, 1.597], [6.231, 2.077, 1.597], [2.077, 6.231, 1.597], [2.077, 2.077, 1.597], [0.0, 6.231, 3.195], [8.308, 2.077, 3.195], [4.154, 6.231, 3.195], [4.154, 2.077, 3.195], [0.0, 0.0, 4.557], [8.308, 4.154, 4.557], [4.154, 0.0, 4.557], [4.154, 4.154, 4.557], [6.245, 8.357, 5.895], [6.246, 4.164, 5.944], [2.074, -0.005, 5.854], [2.059, 4.128, 6.024], [6.092, 6.28, 7.486], [6.452, 2.102, 7.568], [2.064, 6.323, 7.546], [2.136, 1.939, 7.601], [8.171, 6.647, 9.051], [4.352, 1.704, 9.048], [4.099, 6.505, 9.204], [0.133, 1.635, 9.4], [0.428, 4.198, 9.75], [3.488, 4.228, 9.786], [4.507, 8.302, 10.768], [1.87, 2.821, 10.884], [7.586, 8.18, 10.831], [7.437, 5.658, 10.991], [4.478, 2.595, 11.136], [6.046, 4.16, 12.154], [6.098, 1.308, 12.172], [0.579, 1.453, 12.333], [3.353, 6.98, 12.379], [5.929, 6.898, 12.35], [0.526, 6.851, 12.392], [3.121, 4.06, 12.473], [0.402, 4.137, 12.487], [3.146, 1.246, 12.466], [7.481, 0.052, 13.682], [4.737, 2.782, 13.708], [1.949, 5.592, 13.771], [7.349, 2.663, 13.852], [4.573, 5.464, 13.836], [1.81, 8.205, 13.916], [3.348, 1.431, 15.153], [6.102, 6.972, 15.104], [0.577, 4.202, 15.171], [0.496, 1.37, 15.252], [3.282, 6.904, 15.291], [6.068, 4.16, 15.174], [5.975, 1.3, 15.288], [0.427, 6.853, 15.339], [3.244, 4.067, 15.336], [7.496, 2.83, 16.613], [1.962, 0.07, 16.648], [4.758, 5.586, 16.619], [4.635, 8.252, 16.751], [7.382, 5.476, 16.746], [1.856, 2.708, 16.75], [6.146, 1.464, 18.044], [0.616, 6.996, 18.054], [3.382, 4.241, 18.05], [3.322, 1.402, 18.128], [6.084, 6.936, 18.118], [0.539, 4.169, 18.117], [0.476, 1.338, 18.205], [3.26, 6.883, 18.219], [6.022, 4.101, 18.206], [2.008, 2.868, 19.498], [4.793, 0.087, 19.501], [7.545, 5.639, 19.505], [7.425, 8.274, 19.657], [1.879, 5.506, 19.628], [4.657, 2.74, 19.645]]}}], "notes_on_the_results": {"notes": ["at electron barriers under 0.17 eV the Fermi level is inside r²SCAN's own conduction band, whose electrons may hold the barrier up", "the search could add or remove atoms at the chemical potentials given, as if from a reservoir, and the interface energy includes what that gained; had the two crystals been their only source, with pure elements left over or the alloy's proportions shifted, the same cells would give 1.38 J/m², or less if those elements reacted in turn", "along (001) this ordered alloy is a stack of pure planes, and the search tried only three of each face's four endings, so which parent compound's layer meets the contact, and a surplus of up to a plane, may come from that limit or from only a slight preference", "the calculated gap is 0.2 to 0.4 eV narrower than the measured one"]}, "run_times": ["structure search with the learned potential PET-MAD, 2 runs (130 to 135 atoms): 659 to 740 s each on 16 vCPUs (AMD EPYC, Intel Xeon).", "r²SCAN relaxation in our DFT code, 2 runs (130 to 135 atoms): 140 to 286 s each on 16 vCPUs (AMD EPYC).", "r²SCAN single point in our DFT code (135 atoms): 1,632 s on 16 vCPUs (AMD EPYC).", "r²SCAN single point in our DFT code (130 atoms): 318 s on 16 vCPUs (Intel Xeon)."]}